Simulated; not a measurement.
{"formula": "GdAg2CrO4", "space_group": "P-3m1", "property": "Bader charges", "method": {"name": "r²SCAN+U (U = 1 eV on Cr), with Bader's analysis of the density", "program": "our DFT code", "known_error": "In our tests on over 100 crystals, our DFT code's and VASP's mean charges of an element differed by 0.01 e in the median, and by about 0.3 e at most, in perchlorates, where our DFT code's match a calculation with all the electrons."}, "notes": ["Sites are numbered by element in the order of the structure's list, and are given only where an element's atoms differ by 0.05 e or more.", "A Bader charge is not an oxidation state: in a salt it's usually smaller, and in an alloy it also counts how the atoms share the space.", "Our own script averages the atoms' charges, and gives any maximum of the density on a bond between two like atoms of a non-metal or metalloid to those atoms.", "The remaining notes are on the crystal's structure and ground state.", "In our tests on oxides, the gap in r²SCAN with a U missed measured ones by 0.5 eV on average, and was about as often too wide as too narrow.", "r²SCAN+U can choose the wrong magnetic order, or give one to a crystal that really has none."], "caution": "The crystal's structure or ground state is in some doubt; see the notes after the results.", "values": {"mean_charges_e": {"Ag": 0.52, "Gd": 2.06, "Cr": 1.86, "O": -1.24}, "charges_of_unlike_sites_e": {"O1": -1.29, "O2": -1.18}, "mean_basin_volumes_Å3": {"Ag": 21.2, "Gd": 13.6, "Cr": 9.2, "O": 12.9}}, "structure": {"cell": {"a": 3.292, "c": 12.442}, "sites": [["Ag", "2d", "1/3", "2/3", 0.2628], ["Gd", "1a", 0, 0, 0], ["Cr", "1b", 0, 0, 0.5], ["O", "2d", "1/3", "2/3", 0.0966], ["O", "2d", "1/3", "2/3", 0.4295]], "relaxed_in": "r²SCAN+U (U = 1 eV on Cr)", "starting_structure": "a calculated one from the Open Quantum Materials Database"}, "ground_state": {"method": "r²SCAN+U", "program": "our DFT code", "energy_above_hull_meV_per_atom": 177, "magnetic_order": "ferromagnetic", "kind_of_order_is_decided_in_this_method": false}, "notes_on_the_results": {"notes": ["The remaining notes are on the crystal's structure and ground state.", "The magnetic order is undecided, since the lowest states are too close to rank with confidence.", "The gap depends on the order: in r²SCAN+U and on the same k-points, another state, with opposed spins and no net moment, has a gap that is 0.09 eV wider."]}, "run_times": {"this_property": ["Our DFT code, r²SCAN+U single point with Bader charges (8 atoms, 576 k-points, spin-polarised): 2.5 min on 4 vCPUs (Intel Xeon)."]}}